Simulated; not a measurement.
{"formula": "CuAl2Te3I", "space_group": "Cm", "property": "band gap", "method": {"name": "HSE06, without phonons or spin–orbit coupling, but for the values that name the coupling", "program": "dft", "known_error": "In our tests on 80 compounds of Cu or Ag, HSE06 missed the measured gap by 0.35 eV on average, and was usually too narrow."}, "notes": ["The change that spin–orbit coupling makes to the gap is from HSE06 made self-consistent with it.", "Coordinates of k are in the reciprocal axes of the conventional cell.", "The remaining notes are on the crystal's structure and ground state.", "r²SCAN binds monovalent Cu in halides too weakly against divalent Cu and the metal, by 0.3 to 0.5 eV for each Cu atom in our tests against measurement. So it makes the real CuCl, CuBr and CuI unstable, and halides with less Cu too stable."], "values": {"band_gap_eV": 2.04, "gap_type": "direct", "valence_top_at": "zone-boundary point k = (1, 0, 0)", "conduction_bottom_at": "zone-boundary point k = (1, 0, 0)", "least_direct_gap_eV": 2.04, "band_gap_with_spin_orbit_eV": 1.92, "gap_type_with_spin_orbit": "indirect", "least_direct_gap_with_spin_orbit_eV": 1.96}, "structure": {"cell": {"a": 13.944, "b": 4.189, "c": 7.41, "beta": 98.9}, "sites": [["Cu", "2a", 0, 0, 0], ["Al", "2a", 0.2529, 0, 0.7468], ["Al", "2a", 0.5008, 0, 0.4967], ["Te", "2a", 0.4428, 0, 0.8186], ["Te", "2a", 0.6941, 0, 0.5381], ["Te", "2a", 0.9359, 0, 0.3045], ["I", "2a", 0.192, 0, 0.0546]], "relaxed_in": "r²SCAN+rVV10", "starting_structure": "a calculated one, made by putting other elements into a structure from the Materials Project or the Crystallography Open Database and relaxing it with the learned potential PET-OMat"}, "ground_state": {"method": "r²SCAN+rVV10", "program": "dft", "energy_above_hull_meV_per_atom": 23, "band_gap_eV": 1.44, "band_gap_with_spin_orbit_eV": 1.38, "magnetic_order": "none"}, "run_times": {"this_property": ["HSE06 single point with band energies, 2 runs (7 atoms): 10 s (16 k-points, bands at 1 k-point) and 48 s (80 k-points, bands at 4 k-points) on 16 vCPUs (Intel Xeon).", "HSE06+SOC single point with band energies (7 atoms, 16 k-points, bands at 1 k-point): 2.4 min on 16 vCPUs (Intel Xeon).", "Together these used 54 vCPU-minutes."]}}